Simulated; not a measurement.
{"material": "amorphous La₁O₁.₀₉N₀.₂₇ on 4H-SiC", "family": "amorphous insulators on GaN and silicon carbide", "design": {"channel": "4H-SiC", "host": "La", "guest": null, "share": 0.5, "nitrogen": 0.2}, "what": "band alignment of amorphous La₁O₁.₀₉N₀.₂₇ on 4H-SiC(0001)", "method": "The line-up is the mean of 10 stacks in r²SCAN, and the insulator's edges are the median of 6 vibrating cells in dielectric-dependent PBE0. All were quenched with the learned potential PET-MAD. The channel's edges are HSE06's, with spin–orbit coupling. The code is our DFT code, but for the channel's lattice and spin–orbit shift and the permittivity, which are VASP's. The interfaces are abrupt, with no interlayer. A stack has a gap if r²SCAN gives it over 0.3 eV at its one k-point. The others are averaged in, and the barriers are unsound if they are the majority. The optical permittivity is from r²SCAN in VASP.", "check_against_measurements": {"summary": "Barriers for holes were compared with 18 photoemission values from three groups, mostly of simple oxides on GaN. A change of insulator within one group's values was 0.63 eV off, against 1.03 eV for predicting no change, but among the metal oxides alone it was hardly better than predicting no change. Barriers for electrons failed the same check (1.6 eV off, no better than no change), and oxynitrides, the interface's own dipole and the other properties are unchecked.", "properties": {"barrier for holes": {"bar": "missed, with an error in a change of 0.63 eV, where 0.5 was allowed and predicting no change gives 1.03", "least_change_taken_as_resolved": "0.65 eV"}}, "failed": {"barrier for electrons": "an error in a change of 1.63 eV, against a bar of 0.50 and 1.60 for predicting no change"}}, "known_limit": "Against 12 measured cases on GaN and SiC, ten of this method's conduction edges were within about 0.8 eV, as often high as low. MgO's was about 3 eV too low, and that of an oxide of Al and Ti 1.5 eV too high. So a change in the barrier for electrons between insulators was no better than predicting none.", "caveats": ["By our own rule, a cell is partly crystallised if its cations' strongest Bragg peak is over half a perfect crystal's. Glassy ones have 0.15 to 0.4 of it, and some lie between.", "The hybrid's gaps of these glasses can miss those of real films by about 2 eV either way. Silica's is 9.9 eV against a measured 8.9 (Afanas'ev and Stesmans, 2000), and MgO's barriers on GaN are 2.3 eV for holes and 0.1 for electrons, against a measured 1.2 and 2.8 (Supardan and colleagues, 2019)."], "percent_of_stacks_with_a_gap": 100.0, "channel_gap_ev": 3.137, "values": {"electron_barrier_ev": -0.529, "hole_barrier_ev": 0.6, "insulator_gap_ev": 3.207, "density_g_cm3": 5.848, "optical_permittivity": 4.735}, "standard_errors_of_sampling": {"electron_barrier_ev": 0.153, "hole_barrier_ev": 0.147, "insulator_gap_ev": 0.073, "density_g_cm3": 0.071, "optical_permittivity": 0.062}, "partly_crystallised_but_counted_with_the_rest": {"stacks": "2 of 10", "cells_of_the_glass": "1 of 6"}, "definitions": "The barrier for holes is the channel's valence edge less the insulator's, and that for electrons is the insulator's conduction edge less the channel's. By our own rule, the glass's valence edge passes over one filled level for every 20 anions, which in oxides usually puts it 0.2 to 0.7 eV under the highest, and with nitrogen can put it further. Its conduction edge passes over up to as many empty levels that are spread over fewer than ten atoms.", "run_times": ["r²SCAN and HSE06 on the channel's crystal in our DFT code (8 atoms): 8 s on 16 vCPUs (Intel Xeon).", "melt, quench and vibrations of the glass with PET-MAD, 6 runs (92 atoms): 1,346 to 2,414 s each on 4 vCPUs (AMD EPYC).", "r²SCAN relaxation of the glass in our DFT code, 6 runs (92 atoms): 142 to 926 s each on 16 vCPUs (AMD EPYC, Intel Xeon).", "levels of the glass in our DFT code, once with HSE06 and twice with dielectric-dependent PBE0, 6 runs (92 atoms): 283 to 610 s each on 16 vCPUs (AMD EPYC, Intel Xeon).", "melt and quench of the insulator on the channel with PET-MAD, 10 runs (264 atoms): 1,027 to 1,614 s each on 16 vCPUs (AMD EPYC).", "r²SCAN relaxation of the stack in our DFT code, 10 runs (360 atoms): 288 to 1,242 s each on 16 vCPUs (AMD EPYC, Intel Xeon)."]}